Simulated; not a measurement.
{"formula": "LaMn2Al2C", "space_group": "P4/mmm", "property": "optical response and colour of a metal", "method": {"name": "r²SCAN", "program": "dft", "known_error": "In our tests on 21 metals, its reflectance near 633 nm missed the measured one by 4 percentage points in the median, but by 19 to 28 in copper, TiN and AuAl₂, and in an earlier test by 38 in VN."}, "notes": ["The spectrum is that of independent particles, without local fields or spin–orbit coupling. The free electrons' damping isn't calculated, but taken as 0.1 eV. The transitions between bands are smeared by 0.1 eV, and their lifetimes, which would smooth peaks and dips, are left out.", "A reflectance is a flat surface's at normal incidence, and the colour is that of its mirror reflection in daylight. They and ε are means over polarisations. The film is free-standing and has that mean ε, and the sunlight is AM1.5G. The sphere is far smaller than the wavelength, and a value for a range is a mean over photon energy.", "These are the figures of the magnetic order that is given, and can change much with that order. The plasma energy and colour can be far off if the moments are false. r²SCAN misplaces the f levels of La, so the transitions from or to them are unreliable.", "The lowest plasmon is taken as the first energy at which ε₁ rises through zero with an ε₂ under 2, or under 5 if that zero is sharp. The strongest peak of energy loss can lie far higher. Over 8 eV ε₁ often grazes zero, so the plasmon can be many eV wide, and another zero could have counted. Its energy hasn't been tested against measurement.", "The remaining notes are on the crystal's structure and ground state.", "r²SCAN can give a metal moments that are too large, or that the real one lacks, and can choose the wrong order."], "values": {"unscreened_plasma_energy_of_free_electrons_eV": 2.64, "least_unscreened_plasma_energy_over_polarisations_eV": 2.3, "polarisation_of_plasmon_and_onset": "across c", "lowest_plasmon_eV": 14.19, "interband_onset_eV": null, "reflectance_percent": {"450 nm": 48, "550 nm": 48, "633 nm": 53, "650 nm": 55}, "permittivity_at_633_nm": {"ε1": -1.6, "ε2": 18}, "interband_ε2": {"0.5 eV": 66, "0.75 eV": 29, "1 eV": 32, "1.25 eV": 26, "1.5 eV": 25, "2 eV": 17, "3 eV": 13, "5 eV": 8.3}, "plasmonic_quality_−ε1/ε2_at_633_nm": 0.09, "colour_CIELAB": {"L*": 75, "a*": 3, "b*": 1, "C*": 3}, "sunlight_absorbed_by_an_opaque_piece_percent": 46, "daylight_through_a_10_nm_film_percent": 28, "width_of_hyperbolic_range_eV": 0.0, "absorption_of_a_small_sphere_in_water_um2_per_um3": {"400 to 700 nm": 16, "700 to 1350 nm": 5.1}, "mean_interband_ε2_from_800_to_2500_nm": 31}, "structure": {"cell": {"a": 4.114, "c": 5.818}, "sites": [["La", "1a", 0, 0, 0], ["Mn", "2e", 0, 0.5, 0.5], ["Al", "2h", 0.5, 0.5, 0.2294], ["C", "1b", 0, 0, 0.5]], "relaxed_in": "r²SCAN", "starting_structure": "a calculated one from the Alexandria database"}, "ground_state": {"method": "r²SCAN", "program": "dft", "energy_above_hull_meV_per_atom": 97, "magnetic_order": "antiferromagnetic"}, "notes_on_the_results": {"notes": ["The free electrons' plasma energy is 2.64 eV (2.8 across c and 2.3 along c). The plasmon is given for light polarised across c, where the crystal conducts best. That polarisation's ε₁ first rises through zero at 0.74 eV, but with an ε₂ of 27 that is too damped to count as a plasmon. The lowest zero that is sharp, or has little loss, is the plasmon at 14.19 eV.", "For light polarised across c, the ε₂ of the transitions between bands is already over 1 at 0.3 eV, the lowest energy that is looked at, so no onset is given. A clear window, in which it stays under 1 just above the plasmon, is looked for only where the plasmon lies under 5 eV.", "At 633 nm, by axis, ε is −3.2 + 19i across c and 1.6 + 15i along c. Depending on the polarisation, it reflects 56% across c and 47% along c, a contrast of 9 points.", "The absorption of a small sphere of it in water has no strong, clear peak between 0.5 and 5 eV, but rises to 53 μm² per μm³ by 5 eV. The sphere's plasmon needs ε₁ near −3.5 and a small ε₂.", "From 3.78 eV to 5.44 eV, ε₁ is negative for one polarisation and positive for another, and that is the widest of several such stretches. But to count as hyperbolic it has to be larger in size than ε₂ in both, and no such range is 0.05 eV wide. Within that stretch it comes nearest at 4.80 eV, where ε is 2.4 + 8.4i across c and −2.2 + 7.8i along c."]}, "run_times": {"this_property": ["r²SCAN single point with independent-particle optics (12 atoms, 432 k-points, 155 bands, k·p interpolation between the k-points, spin-polarised): 66 s on 16 vCPUs (AMD EPYC)."]}}